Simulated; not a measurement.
{"film": "amorphous In–Ga–Zn oxide (In:Ga:Zn = 4:2:3)", "defect": "one added H", "method": "Plane-wave PAW DFT in VASP 6.6.1, with the potentials In_d, Ga_d_GW, Zn, O and H, at 450 eV, in a periodic amorphous cell of about 72 metal atoms, made self-consistent at the one k-point (¼, ¼, ¼). Each run begins with a rough one in PBEsol, which in a charged cell gives a BRMIX warning, as it starts from neutral atoms. Every run is a single point at a structure that r²SCAN relaxed in our DFT code, in a cell that a learned potential had quenched. A defect's structure is a minimum from a search about one site. It needn't be the lowest there, nor its charge the stable one. The cell has one defect for about 100 O, and a uniform background cancels any charge. Its O are matched to the perfect film's by the least movement, which also names any vacant site, and a distance from the defect is from the nearest of that site and its H. r²SCAN and LAK are meta-GGAs, and HSE06 is a screened hybrid. A shift is a core electron's binding energy, as XPS sees it, less its element's mean in the perfect cell. An initial-state shift has no hole, and is that of the depth of r²SCAN's 1s level, for the metals too. A shift with the hole comes from the cost in total energy of taking an electron from one atom's O 1s, In 3d, Ga 2p or Zn 2p shell and out of the cell, while the valence electrons relax, without spin, and the atoms and the other core electrons are held. That cost less the 1s level's depth is set against its mean over eight O, or two atoms of that metal, drawn at random from the perfect cell, and the difference is added to the initial-state shift. A defect's cell is aligned with the perfect one on the levels of the half of the atoms that lie furthest from the defect. The atoms described are any hydroxyl's O, the nearest metal to any H on metal and, where electrons are trapped, the nearby metal or pair of metals whose spheres gain most s electrons in r²SCAN. Beside an H, those must also match the metals that hold the electrons in our DFT code. If that leaves no O or no metal, the most changed one is added, which is that within 4 Å whose 1s level the defect moves most, up or down. In, Ga and Zn count as bonded to O within 2.65, 2.35 and 2.5 Å, and to H within 2.45, 2.2 and 2.25, and H to O within 1.3.", "film's_making": "The film is modelled by 6 cubic, periodic and stoichiometric cells of 168 atoms, with no surface and no hydrogen of their own. A learned potential cooled each from a melt, at 10 K/ps from 1,900 to 700 K, at no pressure. 2 more of this film's cells were dropped for beginning to crystallise. r²SCAN relaxed the cells to zero pressure, though a cube keeps a shear stress of about 1 GPa, and aged them: it put a vacancy (neutral, and +2) or a proton at each O, or a hydride beside each metal atom, relaxed, undid that and relaxed again, and kept any form that was over 0.04 eV lower with no O–O or metal–metal bond. A wider search can still find lower ones. A sputtered or ALD film isn't made so, and its structure may differ.", "known_errors": "An initial-state shift can have the wrong sign beside a defect: in our first 450 or so defects, r²SCAN's hole added 0.4 to 1.0 eV at a hydroxyl, and took 0.3 to 1.0 eV from a metal with trapped electrons, 0.2 ± 0.1 from a hydride's metal and 0.1 ± 0.2 from an O beside a vacancy. Beside a charged defect that was alone, with no free carriers, the shifts would be roughly 0.2 eV higher for each positive charge and lower for each negative one, which can be 100% of them, and that isn't added. The few drawn atoms leave the zero of the shifts with a hole unsure by about 0.04 eV, or 8% of a shift of 0.5 eV. In five defects' cells, a cutoff of 600 eV or four k-points moved r²SCAN's shifts by at most 0.01 eV, or 2% of their mean size. Between gases, such shifts were within about 5% of those of PySCF with all electrons, though each metal had only two or three gases. No larger cell was tried, and no second code has repeated a film.", "lab_check": "Against hydroxyls' measured O 1s shifts in eight crystalline hydroxides and oxyhydroxides, r²SCAN's were 14% (0.16 eV) off on average, mostly too small, which passes our bar of 25%. LAK's and HSE06's were 12% off. In amorphous InGaZnO₄, ZnGa₂O₄ and ZnAl₂O₄, seven separations of O 1s from a metal's line, less the same in that metal's own oxide, were 92% (0.23 eV) off in r²SCAN, which misses that bar, though the sources themselves scatter by 0.1 to 0.3 eV. The shifts of metal–metal bonds in GaSe and InSe had the right sign and were 33% too small, but are too few for a test. No shift at a vacancy or a hydride was checked.", "series": "XPS shifts: added H atoms in amorphous In–Ga–Zn oxide (In:Ga:Zn = 4:2:3)", "cell": {"name": "cell 3, site 149", "atoms_with_no_defect": "In32 Ga16 Zn24 O96", "side_Å": 13.0, "film's_density_g/cm³": 6.04}, "charge": "+1", "hydrogen_is": "a hydroxyl", "atoms_within_4_Å_of_the_defect_or_described_below,_by_their_numbers_in_this_cell,_xyz_in_Å": "H 168: 0.00 0.00 0.00; O 166: -0.14 0.79 -0.58; O 135: 0.65 -1.34 0.83; Zn 69: 0.97 0.02 2.11; In 4: -1.15 -0.51 -2.24; In 17: 1.81 1.76 -0.52; Zn 55: -1.81 1.92 -0.05; O 149: 1.38 1.80 1.66; O 97: 2.55 -0.09 -1.43; In 7: 1.64 -2.40 -0.70; O 164: 0.47 -1.83 -2.40; O 126: -2.09 -1.98 -1.09; O 134: -2.55 0.89 -1.68; O 121: -3.02 0.51 1.03; In 8: -0.01 -3.02 1.95; In 30: -3.23 -1.64 0.61; Zn 62: 1.79 -0.19 -3.26; O 108: -0.05 -0.61 3.68; O 96: -2.00 -2.25 2.23; O 119: 0.08 0.55 -3.81; O 159: -1.17 3.66 0.76; O 124: 1.56 2.68 -2.43", "about_this_form": ["This form is a minimum in r²SCAN, but not in HSE06. Relaxing it in HSE06 in our DFT code led to another structure, with a move of 0.6 Å. All values here, HSE06's included, are at r²SCAN's structure.", "The film doesn't go back once this defect is undone, so its changes include a lasting rearrangement."], "atoms": [{"line": "O 1s of atom 166", "is": "a hydroxyl's O", "neighbours_(and_how_many_O_each_metal_has)": "Zn at 2.09 Å (5 O), In at 2.18 Å (6 O), In at 2.34 Å (6 O); H at 0.994 Å", "from_the_defect_Å": 0.99, "in_the_perfect_film": "Zn at 2.02 Å (5 O), Zn at 2.04 Å (4 O), In at 2.17 Å (6 O), In at 2.21 Å (5 O)", "moved_from_there_Å": 0.37, "initial-state_shift_in_r²SCAN_eV": 0.53, "of_which_the_change_from_the_perfect_film_eV": 0.62, "shift_with_the_hole_eV": {"r²SCAN": 0.95, "LAK": 1.06, "HSE06": 0.95}}, {"line": "In 3d of atom 8", "is": "the most changed metal within 4 Å", "neighbours": "O at 2.09, 2.11, 2.12, 2.15 and 2.17 Å; nearest metal Zn at 3.07 Å", "from_the_defect_Å": 3.59, "in_the_perfect_film": "O at 2.07, 2.13, 2.14, 2.17 and 2.17 Å; nearest metal Zn at 3.09 Å", "moved_from_there_Å": 0.15, "initial-state_shift_in_r²SCAN_eV": -0.14, "of_which_the_change_from_the_perfect_film_eV": -0.32, "shift_with_the_hole_eV": {"r²SCAN": -0.15, "LAK": -0.15, "HSE06": -0.13}}], "other_atoms_within_4_Å": {"columns": "the atom (and its neighbours), its distance from the defect in Å, its initial-state shift in r²SCAN, and the change in that from the perfect film, in eV", "rows": ["O 135 (In2Zn, was In3Zn) 1.71 -0.12 -0.14", "Zn 69 (4 O) 2.32 0.19 -0.03", "In 4 (6 O, was 5 O) 2.57 -0.46 -0.12", "In 17 (6 O) 2.58 0.20 0.11", "Zn 55 (5 O) 2.64 -0.06 -0.05", "O 149 (In3Zn) 2.81 -0.15 0.08", "O 97 (In2GaZn, was InGaZn) 2.92 0.60 0.16", "In 7 (6 O, was 5 O) 2.98 0.07 0.06", "O 164 (In3Zn) 3.05 -0.32 0.02", "O 126 (In3) 3.08 -0.49 -0.01", "O 134 (In2Zn2) 3.18 -0.73 -0.17", "O 121 (In2GaZn) 3.23 0.21 0.02", "In 30 (6 O) 3.67 -0.19 -0.06", "Zn 62 (5 O) 3.73 -0.02 -0.10", "O 108 (In2Zn2) 3.73 0.40 -0.18", "O 96 (In3Zn) 3.74 0.01 -0.12", "O 119 (In3Zn) 3.85 0.07 -0.08", "O 159 (In2GaZn) 3.92 0.16 -0.07", "O 124 (In3) 3.94 -0.31 0.14"]}, "initial-state_shifts_in_r²SCAN_of_the_cell's_95_O_other_than_a_hydroxyl's": {"mean_change_from_the_perfect_film_of_the_12_within_4_Å_eV": -0.03, "greatest_eV": {"here": 0.92, "at_the_same_sites_in_the_perfect_film": 1.06}, "number_over_+0.8_eV": {"here": 1, "at_the_same_sites_in_the_perfect_film": 2}}, "rough_addition_to_the_shifts_beside_the_defect_if_it_were_alone,_with_no_background_or_free_carriers,_as_a_point_charge_in_the_film's_calculated_static_permittivity_eV": 0.2, "mean_seconds_for_one_hole_on_16_vCPUs,_with_the_last_two_starting_from_r²SCAN's_orbitals": {"the start in PBEsol": 512, "r²SCAN": 631, "LAK": 718, "HSE06": 2835}, "run_times": ["r²SCAN ground state, with core levels and field gradients, in VASP, 2 runs (168 to 169 atoms): 627 to 706 s each on 16 vCPUs (AMD EPYC, Intel Xeon).", "single points with a core hole in r²SCAN, then LAK, then HSE06, in VASP, 2 runs (169 atoms): 4,566 to 4,828 s each on 16 vCPUs (AMD EPYC).", "LAK ground state, with core levels and field gradients, in VASP (169 atoms): 614 s on 16 vCPUs (Intel Xeon).", "HSE06 ground state, with core levels and field gradients, in VASP (169 atoms): 3,605 s on 16 vCPUs (Intel Xeon)."]}